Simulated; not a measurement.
{"formula": "GdCuSi2", "space_group": "Cmcm", "property": "Mössbauer parameters", "of": {"nucleus": "155Gd"}, "method": {"name": "r²SCAN", "program": "dft", "known_error": "In our tests its isomer shifts missed 17 measured ones by 0.02 mm/s on average, of a range of 0.7."}, "notes": ["The parameters are for atoms at rest. Velocities are for the γ ray of 86.5 keV. The coupling is eQVzz, for the ground level's tabulated quadrupole moment Q of +1270 mb (Stone, IAEA, INDC(NDS)-0833, 2021).", "The isomer shift is against a source in SmPd₃, from the density at the nucleus by a straight line that is fitted to the measured shifts of 17 sites. Thirteen of those sites are in closely related silicides, and none is in an oxide. In our tests on three metals, Vzz was 0.4 to 1.6 times the measured one.", "Spin–orbit coupling is left out, which can move the gradients at and beside Gd. In our tests it moved some heavy elements' by next to nothing, and Bi's in Bi₂Se₃ by over half.", "The gradients are those of the magnetic state, whose order, uneven filling of the orbitals or slight distortion can give a site a gradient or an asymmetry that the structure's symmetry forbids.", "The remaining notes are on the crystal's structure and ground state.", "r²SCAN can choose the wrong magnetic order in a metal."], "caution": "Some of these results are doubtful; see the notes after them.", "values": {"sites": {"Gd": {"isomer_shift_mm_per_s": 0.63, "quadrupole_coupling_mm_per_s": 0.12, "Vzz_1e21_V_per_m2": 0.27, "asymmetry": 0.78, "Vzz_axis": "along b"}}}, "structure": {"cell": {"a": 4.045, "b": 16.658, "c": 4.044}, "sites": [["Gd", "4c", 0, 0.1025, 0.25], ["Cu", "4c", 0, 0.7508, 0.25], ["Si", "4c", 0, 0.3247, 0.25], ["Si", "4c", 0, 0.4648, 0.25]], "relaxed_in": "r²SCAN", "starting_structure": "a calculated one from the Alexandria database"}, "ground_state": {"method": "r²SCAN", "program": "dft", "energy_above_hull_meV_per_atom": 20, "magnetic_order": "antiferromagnetic"}, "notes_on_the_results": {"notes": ["At Gd, a coarser mesh of k-points changes the quadrupole coupling by 0.03 mm/s.", "No hyperfine field is given, since in our tests at Eu and Gd its contact part was 3 to 8 times the whole measured field."]}, "run_times": {"this_property": ["r²SCAN single point with electric field gradients, 2 runs (16 atoms, spin-polarised): 45 s (336 k-points) and 94 s (720 k-points) on 16 vCPUs (Intel Xeon)."]}}